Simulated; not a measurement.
{"title": "F₂ breaking the Sn–Si dimer bond of (*Si)₂(*SiF)SnF, on Si(100)-(2×1), with one F on each dimer atom", "sort": "cleavage of a dimer bond", "process": "chemical etching, by neutral molecules or atoms in a vacuum, with no ions, light or solvent", "equation": "(*Si)₂(*SiF)SnF + F₂(g) → (*Si)₂SnF₂ + *SiF₂", "notation": "A star marks an atom that is bound to the rest of the solid, a dot a dangling bond, and (g) one molecule or atom in the gas.", "surface": "Si(100)-(2×1), with one F on each dimer atom. Sn took the place of the reacting Si atom.", "molecules": ["F₂, fluorine"], "series": [{"series": "A molecule breaks one of a surface atom's bonds (the proton's relay: none; the surface: Si(100)-(2×1), with one F on each dimer atom; the site: 1; the bond: to *SiF (a dimer bond); the atom's end groups: F; the atom's bonds to the solid: 3; the reacting element: Sn)", "what_changes": "the etchant", "here": "F₂"}, {"series": "A molecule breaks one of a surface atom's bonds (the etchant: F₂; the proton's relay: none; the surface: Si(100)-(2×1), with one F on each dimer atom; the site: 1; the atom's end groups: F; the atom's bonds to the solid: 3; the reacting element: Sn; the kind of bond: one to the solid)", "what_changes": "the bond", "here": "to *SiF (a dimer bond)"}, {"series": "A molecule breaks one of a surface atom's bonds (the etchant: F₂; the proton's relay: none; the surface: Si(100)-(2×1), with one F on each dimer atom; the site: 1; the bond: to *SiF (a dimer bond); the atom's end groups: F; the atom's bonds to the solid: 3)", "what_changes": "the reacting element", "here": "Sn"}, {"series": "A molecule breaks one of a surface atom's bonds (the etchant: F₂; the proton's relay: none; the surface: Si(100)-(2×1), with one F on each dimer atom; the site: 1; the atom's end groups at first: F; the reacting element: Sn; the kind of bond: one to the solid; the earlier steps' gas: F₂)", "what_changes": "the number of earlier steps on that atom, and where an atom has unlike bonds the one that breaks", "here": "0, (*Si)₂(*SiF)SnF, bond to *SiF (a dimer bond)"}, {"series": "A molecule breaks one of a surface atom's bonds (the etchant: X₂; the proton's relay: none; the surface: Si(100)-(2×1), with one X on each dimer atom; the site: 1; the bond: to *SiX (a dimer bond); the atom's end groups: X; the atom's bonds to the solid: 3; the reacting element: Sn)", "what_changes": "the halogen X", "here": "F"}], "method": {"slab": "The slab was cut from the bulk crystal, with 7 atomic layers and an H-capped back. The lowest 2 layers and their H are held. For this record DFT relaxed all but the 32 held atoms of the slab's 80 (SnSi₅₅H₁₆F₈), in a periodic cell of 10.87 by 10.87 Å at 90° (1.18 nm²) that is 25 Å high. The cell's sides and the held atoms' places were set beforehand, with our DFT code, another plane-wave PAW code.", "dft": "Plane-wave PAW DFT in VASP 6.6.1, with a cutoff of 500 eV, a 2×2 mesh of k-points shifted from Γ by 0.5 and 0.5 of a step, Gaussian smearing of 0.01 eV and a dipole correction. Each gas is one molecule in a box, at the same cutoff. The PAW datasets are VASP's F_GW_new, H_GW, Si and Sn_d, whose projectors are applied in real space on slabs. Structures were converged on r²SCAN+rVV10's own forces, to 0.03 eV/Å unless a doubt says otherwise, by our optimiser, in which a learned potential only chooses the next point. Each energy is then a single point from a fresh start, with its total moment held at a whole number. Where a closed shell on a slab had orbitals that polarise easily, or a narrow gap, a start with opposed moments was tried too, and a triplet if that won, if the gap was narrow or, in r²SCAN+rVV10, if one atom had filled and empty levels close together. A molecule with a small gap was tried at other total moments. Other methods began from r²SCAN+rVV10's moments, and on a slab kept an open shell's total. The lowest state is given, and that search can miss a lower one. The values in HSE06-D3(BJ), rev-vdW-DF2 and RPBE are such single points on r²SCAN+rVV10's structures, and not those methods' own minima or saddles. RPBE has no dispersion term, so can put a state that dispersion binds, as it does a large adsorbed molecule, far too high. Short launches in RPBE start each run, seed its spins, and print the charges of r²SCAN+rVV10's orbitals, which they then hold still. Their energies and forces, of which VASP can warn, aren't used. HSE06's exact exchange is on VASP's coarser grid (PRECFOCK = Fast), which by an estimate puts about 1% of such cases off by 0.02 to 0.05 eV, or over 10% of a small value.", "search": "Paths were searched with the potential PET-MAD (PET-MAD-S 1.6, learned from r²SCAN without spin), with D3(BJ) added. From 1 choice of reacting atoms it relaxed 80 poses with the bonds half made, tried to climb from 6 of them to saddles, and drove the bonds from 26 other starts, and found 0 paths. A path, or another reaction altogether, may exist. Beside those counts, a second search from 24 new starts, with another learned potential, offered DFT no further path. Paths that begin after some other reaction were refused. That was so for 1 of the first search's tries, so another reaction may come first. Products with no other broken bond were also sought from every side of the bond. In a further try DFT led the etchant to the bond along 2 open lines, which PET-MAD had helped to choose. On a line, one of the etchant's atoms was held near points 0.2 Å apart while the rest relaxed roughly, and was then let go. Saddles were sought freely from the humps of any line that ended as asked. Of 2 starts, 2 gave the step's new bonds with no other change, and none took the etchant to another atom or bond. On 1 line of the former, the saddle that was found led elsewhere. That gave no whole path that could be used.", "zero_point_terms": "They are harmonic, from the vibrations of 10 atoms at and around the reacting bonds, with all the others held. DFT's are from central differences of 0.03 Å, which soften the turning of an X–H, so that a free H₂'s or HF's reads up to about 200i cm⁻¹. "}, "known_errors": ["Where 17 saddles from the same search were set against experiments, mostly for small molecules on silicon and metals, r²SCAN+rVV10's energy from the gas was off by 0.38 eV on average (70% of their mean size), and too low in 16. Against seven measured activation energies of eliminations from silanes, halodisilanes and germanes in the gas, r²SCAN+rVV10 with zero-point terms was off by 0.18 eV on average (8%), and missed our mark on the changes between like reactions (0.28 eV off, or about 100% of their mean size). On those molecules ωB97M-V (7%) and CCSD(T) (5%) met our marks. The highest step of one atom's removal didn't predict the measured activation energies of eight whole etches of Si and SiO₂, and missed our mark. Three of those, all by halogens or their atoms, had a stage for which no path to a stable product was found, and the other five were off by 0.8 eV on average (about 80%). These checks, and any counts of repeated searches, are from calculations in our DFT code, another code. The quickest 26 of 28 steps that were searched afresh in both codes had the same sort of outcome, though in one a search found only a part of the path. Their r²SCAN+rVV10 barriers and other energies differed by a mean 0.018 eV (under 2%), and by at most 0.05 eV but for two reaction energies (0.13 and 0.28 eV), whose searches probably found different products. The other 2 weren't compared.", "In a random 44 steps with a whole barrier, a harder search from another seed moved that by a mean 0.04 eV (3%), and lowered no highest saddle by over 0.05 eV, but in two it found only a barrier 0.3 or 0.5 eV (5 or 48%) higher. Of eight with a partial or stray path, it lowered one by 1.05 eV (75% of those barriers' mean). Of 11 with no barrier, it gave a saddle in one. ", "Energies are electronic ones, extrapolated to no smearing, with no zero-point, thermal or entropy terms and no spin–orbit coupling. They hold for this slab and coverage, and the slab's size wasn't varied for this case."], "doubts": ["In this step both of the molecule's halves form new bonds. A step in which one atom is taken and the rest escapes as a radical wasn't searched, and may be easier."], "reacting_bonds": {"mechanism_searched": "The reacting Sn atom gains F, and the Si atom from which it parts gains F.", "where_the_product's_search_began": "directly", "bonds_to_form": ["Sn49–F81", "Si52–F82"], "bonds_to_break": ["F81–F82", "Sn49–Si52"]}, "outcome": "No path for this step was found, so the barrier is unknown. The search ended thus: “The search with the potential found no path.” The product is the lowest that a separate search with the potential found, relaxed by DFT. One line along which DFT led the etchant did end with the step's bonds made and parted, though it gave no saddle that leads there. In r²SCAN+rVV10 its rough points rose by up to 0.07 eV, and its top lay at -0.07 eV from the reactants apart. So from that line's start the barrier is probably no higher than that rise.", "values": [{"quantity": "barrier", "definition": "No path was found.", "eV": null}, {"quantity": "reaction energy", "definition": "The energy of the surface after the step less that of the reactants apart. It's negative where the step releases energy.", "eV": {"r²SCAN+rVV10": -7.66, "HSE06-D3(BJ)": -7.32, "rev-vdW-DF2": -7.19, "RPBE": -6.46}, "agreement": "The slab's 3 methods with dispersion agree on the sign, and span 0.47 eV, or 6% of r²SCAN+rVV10's value. RPBE, without dispersion, has the same sign as r²SCAN+rVV10.", "zero_point_term_to_add_eV": {"r²SCAN+rVV10": 0.07}}], "states": {"about": "All of these are r²SCAN+rVV10's, unless a key names another method. An atom's number is its place in the cell, and a bonded neighbour is any atom within about 1.3 times the sum of the covalent radii, which at a saddle can be a mere contact. Energies count from the surface before the step, with any arriving gas far away. A slab's gap and edges are those of the whole thin slab at its k-points, surface states and underside included, so they aren't the material's own. Those points omit Γ, so they can overstate even the slab's gap, and serve only to compare states. Where a molecule has no bound empty level, its LUMO is a state of its box. The dipole is the whole cell's, and is positive where its positive end is on top. Bader's charges are left out where their basins were doubtful, and on a slab with covalent bonds between like atoms, where their signs can mislead. Hirshfeld's are on another scale, and are usually several times smaller. ", "in_order": [{"state": "the surface before the step", "is": "a minimum", "lengths_Å": {"Sn49–Si52": 2.64}, "bonded_neighbours_Å": {"Sn49": "F73 1.93, Si41 2.57, Si48 2.57, Si52 2.64", "Si52": "F76 1.60, Si44 2.35, Si43 2.35, Sn49 2.64"}, "hirshfeld_charges_e": {"Sn49": 0.31, "Si52": 0.19}, "gap_eV": {"r²SCAN+rVV10": 1.4, "HSE06-D3(BJ)": 1.84}, "band_edges_from_the_vacuum_eV": {"r²SCAN+rVV10": {"highest_filled": -6.86, "lowest_empty": -5.47}, "HSE06-D3(BJ)": {"highest_filled": -7.2, "lowest_empty": -5.36}}, "dipole_e_Å": -1.14}, {"state": "the arriving gas", "is": "a molecule of F₂", "lengths_Å": {"F81–F82": 1.4}, "bonded_neighbours_Å": {"F81": "F82 1.40", "F82": "F81 1.40"}, "hirshfeld_charges_e": {"F81": 0.0, "F82": 0.0}, "homo_lumo_gap_eV": {"r²SCAN+rVV10": 4.66, "HSE06-D3(BJ)": 7.13}}, {"state": "the surface after the step", "is": "a minimum", "energy_eV": -7.66, "lengths_Å": {"Sn49–F81": 1.91, "Si52–F82": 1.62, "F81–F82": 2.7, "Sn49–Si52": 3.93}, "bonded_neighbours_Å": {"Sn49": "F81 1.91, F73 1.99, Si41 2.57, Si48 2.57", "Si52": "F76 1.59, F82 1.62, Si44 2.33, Si43 2.34", "F81": "Sn49 1.91", "F82": "Si52 1.62"}, "hirshfeld_charges_e": {"Sn49": 0.47, "Si52": 0.34, "F81": -0.27, "F82": -0.14}, "gap_eV": {"r²SCAN+rVV10": 1.4, "HSE06-D3(BJ)": 1.85}, "band_edges_from_the_vacuum_eV": {"r²SCAN+rVV10": {"highest_filled": -6.92, "lowest_empty": -5.52}, "HSE06-D3(BJ)": {"highest_filled": -7.29, "lowest_empty": -5.44}}, "dipole_e_Å": -1.19}]}, "structures": {"about": "Positions in Å of the reacting groups and the atoms that hold them, with the vacuum along +z. The minima and saddles are r²SCAN+rVV10's. The slab is periodic in its plane, so two bonded atoms may be printed a cell apart.", "the surface before the step": "Si41 4.19 6.84 13.72; Si43 4.03 1.40 13.73; Si44 6.76 4.13 13.73; Si48 1.31 3.97 13.72; Sn49 3.23 4.92 15.13; Si52 5.10 3.06 15.00; F73 2.70 5.46 16.92; F76 5.64 2.53 16.41", "the surface after the step": "Si41 4.24 6.86 13.71; Si43 4.01 1.35 13.70; Si44 6.80 4.15 13.70; Si48 1.29 3.92 13.71; Sn49 2.63 5.53 15.20; Si52 5.40 2.76 14.94; F73 1.22 6.93 15.24; F76 6.26 1.90 15.97; F81 2.76 5.40 17.10; F82 4.45 3.71 15.84"}, "run_times": ["search for the step's paths with the learned potential PET-MAD and D3(BJ), 2 runs (82 atoms): 726 to 4,577 s each on 16 vCPUs (AMD EPYC, Intel Xeon).", "starts for a second search with the learned potential PET-MAD and D3(BJ), 2 runs (82 atoms): 282 to 328 s each on 8 vCPUs (AMD EPYC).", "searches for saddles and their ends with a learned potential, and not DFT, 2 runs (82 atoms): 95 to 219 s each on one shared H100.", "search for the lowest product with the learned potential PET-MAD and D3(BJ) (82 atoms): 244 s on 16 vCPUs (AMD EPYC).", "single points of a molecule or a capped cluster in HSE06-D3(BJ), ωB97M-V, r²SCAN+rVV10, in a triple-zeta basis, in PySCF, 3 runs (30 to 32 atoms): 416 to 579 s each on 16 vCPUs (AMD EPYC).", "single points of a molecule or a capped cluster in HSE06-D3(BJ), ωB97M-V, r²SCAN+rVV10, in a triple-zeta basis, in PySCF (2 atoms): 13 s on 8 vCPUs (AMD EPYC).", "search for open lines to the bond with the learned potential PET-MAD and D3(BJ) (82 atoms): 495 s on 16 vCPUs (AMD EPYC).", "search for an intact product with the learned potential PET-MAD and D3(BJ) (82 atoms): 256 s on 16 vCPUs (AMD EPYC)."]}